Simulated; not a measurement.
{"formula": "Cs2LiY(BH4)6", "space_group": "Fm-3", "property": "phonon spectrum", "method": {"name": "harmonic phonons by finite displacements in r²SCAN", "program": "The DFT code for the forces and phonopy 4.13 for the interpolation, with our own scripts for the force constants and sums", "known_error": "In our tests of r²SCAN on insulators without moments, the highest optical frequency at Γ, without any longitudinal shift, was typically 1.3% from the measured one (91 crystals) and the entropy at 298 K 1.2% (62), with nine in ten within about 6 and 4%, but one soft polar mode was 30% too low."}, "notes": ["The force constants are from frozen waves at 3 distinct wavevectors, on a superlattice that is at least 15 Å across.", "The LO–TO splitting is from Born charges and ε∞ found by perturbation theory with r²SCAN.", "The optical frequencies at Γ are without the shift of the longitudinal modes.", "The sums over the modes are given whether or not the crystal survives to each temperature, and leave out anharmonicity and thermal expansion.", "An instability between the calculated wavevectors could be missed, as could a weak one to a uniform strain.", "The Debye temperature is that of a Debye spectrum with the same mean frequency, and can lie far from the usual one, which rests on the sound waves.", "The dispersion's lines are in the reciprocal axes of the conventional cell, and run from Γ up to the wave that doubles the primitive cell. A point with * is interpolated, which is least sure for the lowest branches, and can make a real mode imaginary. At ζ = 0 the longitudinal modes have their shift for that direction. Only the lowest and the highest modes are listed, and … stands for the rest.", "The remaining notes are on the crystal's structure and ground state.", "The gap in r²SCAN is typically 20 to 30% too narrow, by our tests."], "structure": {"cell": {"a": 11.099}, "sites": [["Cs", "8c", 0.25, 0.25, 0.25], ["Li", "4a", 0, 0, 0], ["Y", "4b", 0.5, 0.5, 0.5], ["B", "24e", 0.2507, 0, 0], ["H", "48h", 0, 0.0911, 0.1909], ["H", "48h", 0, 0.1851, 0.4092]], "relaxed_in": "r²SCAN", "starting_structure": "a calculated one from the Materials Cloud three-dimensional crystals database, as copied in the data set Massive Atomic Diversity"}, "values": {"has_imaginary_modes": false, "highest_frequency_cm-1": 2510, "optical_frequencies_at_gamma_cm-1": [44, 44, 44, 62, 62, 62, 104, 104, 104, 119, 119, 119, 183, 183, 183, 201, 201, 201, 235, 235, 235, 309, 309, 309, 311, 311, 312, 312, 325, 325, 325, 366, 366, 366, 380, 380, 380, 406, 418, 607, 607, 607, 645, 645, 645, 1062, 1062, 1062, 1062, 1062, 1062, 1161, 1161, 1161, 1165, 1165, 1182, 1182, 1182, 1184, 1184, 1184, 1185, 1185, 1185, 1191, 1191, 1191, 1201, 1326, 1326, 1326, 1336, 1336, 1349, 2303, 2303, 2303, 2306, 2306, 2320, 2320, 2320, 2320, 2334, 2334, 2334, 2457, 2457, 2460, 2460, 2460, 2478, 2504, 2504, 2504, 2505, 2505, 2505], "highest_longitudinal_frequency_at_gamma_cm-1": 2510, "frequencies_at_zone_boundary_cm-1": {"L": [35, 35, 37, 37, 41, 44, 72, 72, 98, 98, 106, 142, 143, 143, 149, 165, 180, 180, 213, 213, 229, 229, 229, 246, 310, 310, 314, 314, 326, 326, 329, 336, 336, 342, 352, 352, 366, 366, 383, 388, 393, 396, 606, 606, 607, 643, 643, 644, 1062, 1062, 1063, 1063, 1063, 1065, 1158, 1158, 1168, 1168, 1176, 1181, 1183, 1183, 1183, 1183, 1186, 1186, 1187, 1187, 1188, 1188, 1195, 1195, 1323, 1323, 1338, 1339, 1339, 1346, 2301, 2301, 2309, 2309, 2311, 2321, 2322, 2322, 2329, 2336, 2336, 2337, 2458, 2458, 2460, 2460, 2473, 2474, 2504, 2504, 2505, 2505, 2506, 2509], "X": [37, 37, 38, 39, 39, 55, 81, 82, 92, 94, 107, 108, 111, 161, 161, 174, 180, 194, 211, 213, 217, 223, 226, 242, 309, 312, 312, 323, 334, 334, 341, 341, 348, 348, 349, 360, 361, 362, 362, 381, 385, 389, 606, 607, 607, 643, 644, 644, 1062, 1063, 1063, 1063, 1064, 1065, 1161, 1163, 1163, 1165, 1178, 1181, 1182, 1184, 1185, 1185, 1185, 1186, 1186, 1188, 1189, 1189, 1191, 1194, 1326, 1326, 1326, 1336, 1344, 1349, 2303, 2304, 2304, 2307, 2318, 2320, 2321, 2325, 2328, 2335, 2336, 2336, 2457, 2460, 2461, 2462, 2469, 2474, 2503, 2503, 2505, 2506, 2506, 2510]}, "dispersion_cm-1": {"(ζ, 0, 0)": {"ζ = 0": [0, 0, 0, 44, 44, 44, 62, 62, 68, 104, 104, 104, 119, 119, 154, 183, 183, 188, 201, 201, 235, 235, 235, 245, 309, 309, 309, 311, 311, 312, 312, "…", 2468, 2478, 2504, 2504, 2504, 2505, 2505, 2510], "ζ = 1/2*": [30, 31, 41, 41, 41, 45, 71, 72, 78, 99, 107, 109, 134, 137, 141, "…", 2503, 2505, 2505, 2505, 2510], "ζ = 1": [37, 37, 38, 39, 39, 55, 81, 82, 92, 94, 107, 108, 111, 161, 161, "…", 2503, 2505, 2506, 2506, 2510]}, "(ζ, ζ, 0)": {"ζ = 0": [0, 0, 0, 44, 44, 44, 62, 62, 68, 104, 104, 104, 119, 119, 154, 183, 183, 188, 201, 201, 235, 235, 235, 245, 309, 309, 309, 311, 311, 312, 312, "…", 2468, 2478, 2504, 2504, 2504, 2505, 2505, 2510], "ζ = 1/2*": [27, 36, 36, 41, 42, 46, 72, 83, 94, 99, 104, 131, 136, 142, 143, "…", 2504, 2504, 2505, 2507, 2509], "ζ = 1": [37, 37, 38, 39, 39, 55, 81, 82, 92, 94, 107, 108, 111, 161, 161, "…", 2503, 2505, 2506, 2506, 2510]}, "(ζ, ζ, ζ)": {"ζ = 0": [0, 0, 0, 44, 44, 44, 62, 62, 68, 104, 104, 104, 119, 119, 154, 183, 183, 188, 201, 201, 235, 235, 235, 245, 309, 309, 309, 311, 311, 312, 312, "…", 2468, 2478, 2504, 2504, 2504, 2505, 2505, 2510], "ζ = 1/4*": [23, 23, 40, 42, 42, 43, 66, 66, 83, 100, 100, 121, 132, 132, 151, 180, 183, 183, 205, 205, 232, 233, 233, "…", 2477, 2504, 2504, 2505, 2505, 2505, 2510], "ζ = 1/2": [35, 35, 37, 37, 41, 44, 72, 72, 98, 98, 106, 142, 143, 143, 149, 165, 180, 180, 213, 213, 229, 229, 229, "…", 2474, 2504, 2504, 2505, 2505, 2506, 2509]}}, "density_of_states": {"bin_width_cm-1": 200, "percent_of_modes": [18, 23, 0, 6, 0, 23, 6, 0, 0, 0, 0, 12, 12]}, "mean_frequency_cm-1": 1043, "mean_frequency_by_element_cm-1": {"Cs": 42, "Li": 130, "Y": 148, "B": 571, "H": 1320}, "debye_temperature_of_the_mean_frequency_K": 2001, "widest_gap_cm-1": 952, "branch_groups": [{"branches": 6, "range_cm-1": [0, 55], "kinetic_energy_percent": {"Cs": 93}}, {"branches": 12, "range_cm-1": [62, 194], "kinetic_energy_percent": {"B": 41, "Li": 22, "Y": 17, "H": 17}}, {"branches": 6, "range_cm-1": [201, 246], "kinetic_energy_percent": {"B": 65, "H": 27}}, {"branches": 18, "range_cm-1": [309, 418], "kinetic_energy_percent": {"H": 71, "B": 26}}, {"branches": 3, "range_cm-1": [606, 607], "kinetic_energy_percent": {"H": 95}}, {"branches": 3, "range_cm-1": [643, 645], "kinetic_energy_percent": {"H": 96}}, {"branches": 6, "range_cm-1": [1062, 1065], "kinetic_energy_percent": {"H": 85, "B": 15}}, {"branches": 18, "range_cm-1": [1158, 1201], "kinetic_energy_percent": {"H": 91}}, {"branches": 6, "range_cm-1": [1322, 1349], "kinetic_energy_percent": {"H": 99}}, {"branches": 12, "range_cm-1": [2301, 2337], "kinetic_energy_percent": {"H": 94}}, {"branches": 4, "range_cm-1": [2457, 2462], "kinetic_energy_percent": {"H": 94}}, {"branches": 2, "range_cm-1": [2468, 2478], "kinetic_energy_percent": {"H": 94}}, {"branches": 6, "range_cm-1": [2503, 2510], "kinetic_energy_percent": {"H": 90, "B": 10}}], "zero_point_energy_meV_per_atom": 194.0, "vibrational_free_energy_meV_per_atom": {"50 K": 194, "100 K": 192, "200 K": 185, "298 K": 173, "600 K": 118, "1000 K": 6}, "vibrational_entropy_J_per_K_mol_atoms": {"50 K": 1.9, "100 K": 4.5, "200 K": 9.2, "298 K": 13.0, "600 K": 22.2, "1000 K": 31.2}, "isochoric_heat_capacity_J_per_K_mol_atoms": {"50 K": 2.6, "100 K": 5.1, "200 K": 8.5, "298 K": 10.7, "600 K": 15.7, "1000 K": 19.7}, "isochoric_specific_heat_at_298_K_J_per_g_K": 0.805, "mean_on_site_force_constant_N_per_m": {"Cs": 16, "Li": 8, "Y": 181, "B": 497, "H": 142}, "rms_displacement_along_one_axis_at_298_K_Å": {"Cs": 0.195, "Li": 0.317, "Y": 0.119, "B": 0.152, "H": 0.213}, "rms_displacement_along_one_axis_at_0_K_Å": {"Cs": 0.057, "Li": 0.147, "Y": 0.045, "B": 0.081, "H": 0.154}}, "ground_state": {"method": "r²SCAN", "program": "dft", "energy_above_hull_meV_per_atom": 0, "magnetic_order": "none"}, "notes_on_the_results": {"notes": ["The zone's boundary is listed only where a wave doubles the cell. The softest mode there has 85% of its kinetic energy on Cs, and moves the atoms mostly across the wavevector. Cs moves furthest."]}, "run_times": {"this_property": ["r²SCAN single point (34 atoms, 32 k-points): 9 s on 4 vCPUs (AMD EPYC).", "r²SCAN single point, 45 runs: from 6 s (34 atoms, 32 k-points) to 15 s (68 atoms, 16 k-points) on 16 vCPUs (AMD EPYC), summing to 7.5 min.", "r²SCAN DFPT permittivity and Born charges with their ground state (34 atoms, 3×3×3 k-mesh, further k-points of its own for the field's response): 8 s on 16 vCPUs (AMD EPYC).", "phonopy, phonon spectrum and thermal properties from given force constants (34 atoms): 11 s on 4 vCPUs (AMD EPYC).", "phonopy, phonon density of states from given force constants (34 atoms): 6 s on 4 vCPUs (AMD EPYC).", "phonopy, phonon dispersion from given force constants (34 atoms): 3 s on 4 vCPUs (AMD EPYC).", "Together these used 2.1 vCPU-hours."]}}